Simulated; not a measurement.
{"formula": "ZrWAl", "space_group": "Imma", "property": "plasma frequency and Fermi velocity", "method": {"name": "r²SCAN", "program": "The DFT code and BoltzTraP2 26.3.1", "known_error": "In our tests on 28 metals, its plasma frequencies missed the measured ones by 13% in the median and were mostly too high, most of all in the magnets Fe and FeSn, at 1.7 and 2.6 times the measured."}, "notes": ["BoltzTraP2 interpolated the bands from 795 irreducible k-points. The sums over the Fermi surface are at 300 K, without spin–orbit coupling. The plasma frequency is Drude's, unscreened. All electrons are taken to have one mean free path λ, which isn't calculated. Correlations that make electrons heavier are left out."], "values": {"plasma_frequency_eV": 4.05, "rms_fermi_velocity_1e5_m_per_s": 3.84, "resistivity_times_mean_free_path_1e-16_ohm_m2": 12.6, "lowest_plasma_frequency_eV": 3.91, "highest_plasma_frequency_eV": 4.18, "resistivity_times_mean_free_path_along_best_axis_1e-16_ohm_m2": 12.2, "resistivity_times_mean_free_path_along_worst_axis_1e-16_ohm_m2": 13.2}, "structure": {"cell": {"a": 5.294, "b": 5.349, "c": 7.611}, "sites": [["Zr", "4e", 0, 0.25, 0.6193], ["W", "4c", 0.25, 0.25, 0.25], ["Al", "4a", 0, 0, 0]], "relaxed_in": "r²SCAN", "starting_structure": "a calculated one from the Alexandria database"}, "ground_state": {"method": "r²SCAN", "program": "dft", "energy_above_hull_meV_per_atom": 83, "magnetic_order": "none"}, "notes_on_the_results": {"notes": ["The plasma frequency is 4.18 eV along c, 4.06 along a and 3.91 along b, with a root mean square of 4.05. On their own k-mesh, these sums have 0.76 states per eV and atom at the Fermi level.", "The resistivity times λ is 12.2 × 10⁻¹⁶ Ω m² along b, 12.6 along c and 13.2 along a, with a harmonic mean of 12.6."]}, "run_times": {"this_property": ["r²SCAN single point with band energies (6 atoms, 432 k-points, bands at 125 k-points): 14 s on 4 vCPUs (Intel Xeon).", "r²SCAN single point with band energies, 4 runs (6 atoms, 432 k-points): from 5 s (bands at 298 k-points) to 33 s (bands at 795 k-points) on 16 vCPUs (Intel Xeon), summing to 53 s.", "BoltzTraP2, band interpolation and Boltzmann transport, 3 runs (6 atoms, 5 bands): from 3 s (125 irreducible k-points) to 5 s (795 irreducible k-points) on 4 vCPUs (AMD EPYC), summing to 12 s.", "Together these used 16 vCPU-minutes."]}}